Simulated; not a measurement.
{"formula": "CdZnSe2", "space_group": "P-4m2", "property": "pair of antisites", "of": {"defect": "Cd and Zn on each other's sites", "charge": 0}, "method": {"name": "r²SCAN+rVV10 supercell, relaxed in a fixed cell", "program": "dft", "known_error": "It wasn't checked against measurement; in our tests larger cells changed it by up to 0.52 eV, and may change it by more where the two atoms aren't neighbours or leave their sites."}, "notes": ["Two nearby atoms of unlike elements, from among Cd and Zn, were exchanged in a supercell of 64 atoms that repeats every 11.9 Å, and all atoms were relaxed in the fixed cell.", "Only the neutral defect was calculated, though in a crystal with a gap a charged one may cost less.", "The remaining notes are on the crystal's structure and ground state.", "The gap in r²SCAN+rVV10 is typically 20 to 30% too narrow, by our tests."], "values": {"energy_to_exchange_two_nearby_atoms_eV": -0.05}, "structure": {"cell": {"a": 4.125, "c": 5.939}, "sites": [["Cd", "1a", 0, 0, 0], ["Zn", "1c", 0.5, 0.5, 0.5], ["Se", "2g", 0, 0.5, 0.2739]], "relaxed_in": "r²SCAN+rVV10", "starting_structure": "a calculated one from the Materials Project"}, "ground_state": {"method": "r²SCAN+rVV10", "program": "dft", "energy_above_hull_meV_per_atom": 14, "magnetic_order": "none"}, "notes_on_the_results": {"notes": ["The pair is Cd–Zn (4.16 Å), whose exchange takes −0.05 eV. Since that is below zero, the crystal is lower with some atoms exchanged than in this order.", "The mean distance to the atoms that were nearest to each site goes from 2.63 to 2.46 Å with Zn on Cd's site (4 Se) and from 2.46 to 2.64 Å with Cd on Zn's site (4 Se).", "The crystal's gap in r²SCAN+rVV10 is 1.30 eV, and the swap leaves no level deep in it, and no free electrons or holes.", "A learned potential (PET-OMat) gave DFT its first guess, and found no other low minimum by pushing the atoms around this pair, leaving aside any in which it goes back.", "The remaining notes are on the crystal's structure and ground state.", "Another structure of this formula, one built by analogy in space group I-42d, lies 10 meV per atom below the crystal."]}, "run_times": {"this_property": ["The learned potential PET-OMat, relaxations of a supercell with an antisite pair (64 atoms, 1 defect position): 27 s on 16 vCPUs (AMD EPYC).", "r²SCAN+rVV10 relaxation in a fixed cell, 2 runs (64 atoms, 4 k-points, 4 steps): 40 to 42 s each on 16 vCPUs (AMD EPYC).", "r²SCAN+rVV10 single point, 3 runs (64 atoms): from 43 s (4 k-points, spin-polarised) to 2.9 min (3×3×3 k-mesh) on 16 vCPUs, summing to 4.5 min.", "r²SCAN+rVV10 single point, 2 runs (4 atoms): 5 s (64 k-points) and 12 s (432 k-points) on 4 vCPUs (AMD EPYC).", "Together these used 1.7 vCPU-hours.", "Its runs, timed or not, include those on the perfect crystal."]}}